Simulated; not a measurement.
{"fragment": "C2H4", "formula": "C2H4", "face": "η₂-CuAl(001)", "about": "Part of a network of reactions for the thermal atomic layer deposition of CuAl on itself. The slab was cut from the crystal at rev-vdW-DF2's lattice (a = 12.064, b = 4.085, c = 6.914 Å), and is 11.3 Å thick, with its lowest 70% of atoms held and Al and Cu outermost. That cell is monoclinic, with β = 124.9°. In rev-vdW-DF2 it had the lowest surface energy of 43 endings of 6 low-index faces that aren't polar, each in its smallest cell, at chemical potentials midway between those of the film's equilibria with its two neighbouring solids. In rev-vdW-DF2's tests of this slab with Cl, CO and an adatom, a finer k-mesh than the energies' moved an energy of adsorption by up to 0.02 eV (1.6%), a wider cell (where the site was the same) by 0.01 eV (1.1%), and more held layers by 0.05 eV (3.6%), where the percentages are of those energies' mean size. The film is taken to be this form of the crystal, though it may grow in another, or be amorphous.", "method": "Plane-wave PAW DFT. rev-vdW-DF2 made the structures and vibrations, from starts that learned potentials proposed, and r²SCAN+rVV10, optB88-vdW and RPBE are single points on those structures. optB88-vdW is close kin to rev-vdW-DF2, so their agreement shows little, and RPBE has no dispersion, so it binds large fragments too weakly. A star marks what is adsorbed. Each fragment is alone in its cell on a clean face, where a film that grows is crowded and rough. Energies are electronic, with no zero-point energy unless they say so. The slab is Al60Cu55, with its lowest 80 atoms held, in a cell of 1.23 nm² by 27.5 Å, with a dipole correction. Its k-mesh is 2×2 shifted for structures and 3×3 shifted for energies, which are extrapolated from a Gaussian smearing of 0.2 eV. Each energy had a search for lower electronic states. rev-vdW-DF2's also tested for a magnet, and the other methods have spin only where it found one. Free molecules and solids were relaxed in rev-vdW-DF2 too, in cells and meshes of their own, and each method has one cutoff for them and the slab. Atoms count as bonded within 1.22 times the sum of their covalent radii plus 0.1 Å, and hollows of different stacking aren't told apart. Wavenumbers are with the slab held still, so by the reduced mass the stretch of a bond to one of its atoms is too low, by up to about half where that atom is much the lighter.", "search": "The learned potential PET-MAD relaxed 40 starts, which were made by docking it at random sites. It then tried 16 changes to the lowest. Another learned potential relaxed 96 more starts. DFT relaxed 2 of the proposed structures.", "known_errors": ["Against 9 binding energies of H, O and small molecules on Ru, Rh and Ir, derived from measurements, the mean absolute error was 0.33 eV (29% of the mean size) in rev-vdW-DF2, 0.49 (43%) in r²SCAN+rVV10, 0.33 (29%) in optB88-vdW and 0.29 (25%) in RPBE. In rev-vdW-DF2, all of them were too strong. RPBE's error is mostly that of NH₃ and two alkanes, which it binds too weakly or not at all. In rev-vdW-DF2, 7 differences between them of over 0.2 eV (0.61 on average) were 25% off, and 100% had the right sign. So rev-vdW-DF2 missed our pass mark (0.2 eV and 25%, with differences under 50% off and 85% right in sign). Trends between faces are barely tested. No measured case had a halogen, a precursor or a large ligand, or was on Mo or a compound.", "A random 75 early fragments were searched again, about three times as hard and from another seed. In rev-vdW-DF2 that found a state over 0.1 eV lower (3% of a mean formation energy) in 6 of them, by at most 0.8 eV. The larger ones among them had had about 50 to 65 starts on PET-MAD, where later ones have 112."], "adsorption_energy_eV": {"reaction": "C2H4(g) → C2H4*", "rev-vdW-DF2": -1.38, "r²SCAN+rVV10": -1.38, "optB88-vdW": -1.48, "RPBE": -0.81, "range": "0.67 eV, 53% of their mean size (0.10 eV without RPBE)", "signs": "agree"}, "formation_energy_eV": {"reaction": "2 CH4(g) → C2H4* + 2 H2(g)", "rev-vdW-DF2": 0.98, "r²SCAN+rVV10": 1.24, "optB88-vdW": 0.84, "RPBE": 1.61, "range": "0.77 eV, 66% of their mean size (0.40 eV without RPBE)", "signs": "agree"}, "desorption": {"about": "Whole, by detailed balance with an ideal gas, assuming that every collision sticks with no barrier, on 15 sites a nm². It may react sooner. The adsorbate's atoms vibrate harmonically on a rigid slab, with imaginary modes and those under 50 cm⁻¹ raised to that, which understates the entropy of what is loosely bound.", "°C": [200, 300, 400], "rev-vdW-DF2_zero_point_change_on_adsorbing_eV": 0.03, "free_energy_of_adsorption_at_10_Pa_eV": {"rev-vdW-DF2": [-0.15, 0.1, 0.35], "r²SCAN+rVV10": [-0.15, 0.1, 0.35], "optB88-vdW": [-0.25, 0.01, 0.26], "RPBE": [0.42, 0.67, 0.92]}, "log10_rate_constant_per_s": {"rev-vdW-DF2": [2.6, 5.0, 6.7], "r²SCAN+rVV10": [2.6, 5.1, 6.8], "optB88-vdW": [1.5, 4.2, 6.0], "RPBE": [8.6, 10.0, 11.0], "range": [7.1, 5.8, 5.0], "range_without_RPBE": [1.1, 0.9, 0.8]}}, "in_rev-vdW-DF2": {"bonded": "C to 1 Al (×2)", "bonds_to_the_slab_Å": {"C1–Al(s)": [2.02], "C4–Al(s)": [2.02]}, "own_bonds_Å": {"C1–H2": 1.11, "C1–H3": 1.11, "C1–C4": 1.53, "C4–H5": 1.11, "C4–H6": 1.11}, "bader_charge_e": -1.33, "bader_charges_e": {"C1": -0.62, "H2": -0.01, "H3": -0.03, "C4": -0.62, "H5": -0.04, "H6": -0.01}, "work_function_eV": {"clean": 4.09, "with_it": 4.29}, "largest_move_of_a_slab_atom_Å": 0.56, "wavenumbers_cm-1": "113 174 242 418 465 565 627 944 946 968 1111 1181 1367 1370 2879 2885 2920 2930", "poses_and_their_eV_above_it_on_the_structures_mesh": [["C to 1 Al (×2)", 0.0], ["C to 1 Al (×2)", 0.91]], "structure_Å": "C1 0.00 0.00 2.04; H2 -0.39 -0.59 2.89; H3 -0.42 1.02 2.15; C4 1.53 0.06 2.04; H5 1.95 -0.95 2.20; H6 1.92 0.68 2.87; Al(s) -0.80 -0.71 0.33; Al(s) 2.31 0.71 0.29"}, "run_times": ["a search for a fragment's poses with the learned potential PET-MAD (121 atoms): 225 s on 16 vCPUs (AMD EPYC).", "relaxations with a learned potential, and not DFT (121 atoms): 15 s on one shared H100.", "rev-vdW-DF2 relaxation of a slab, 3 runs (115 to 121 atoms): 109 to 491 s each on 16 vCPUs (Intel Xeon).", "rev-vdW-DF2 single point on a slab, with a search for lower electronic states, 3 runs (115 to 121 atoms): 61 to 696 s each on 16 vCPUs (Intel Xeon).", "r²SCAN+rVV10 single point on a slab, with a search for lower electronic states, 2 runs (115 to 121 atoms): 171 to 423 s each on 16 vCPUs (AMD EPYC, Intel Xeon).", "optB88-vdW single point on a slab, with a search for lower electronic states, 2 runs (115 to 121 atoms): 101 to 266 s each on 16 vCPUs (Intel Xeon).", "RPBE single point on a slab, with a search for lower electronic states, 2 runs (115 to 121 atoms): 43 to 138 s each on 16 vCPUs (AMD EPYC, Intel Xeon).", "rev-vdW-DF2 force constants of an adsorbate by finite differences in the DFT code (121 atoms): 757 s on 16 vCPUs (AMD EPYC)."]}